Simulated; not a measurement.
{"formula": "AgMnF6", "space_group": "P-1", "property": "orbital make-up of the electronic states", "method": {"name": "r²SCAN+U (U = 1.7 eV on Mn), with Löwdin's projections of the states", "program": "our DFT code", "known_error": "In our tests on eleven compounds of Cr to Ni, VASP's U, which acts on other orbitals than our DFT code's, gave the d states 1 to 9 points more of the valence edge, in one made the lowest empty state another band's, and moved the d states' centre up by up to 0.4 eV and the anion's p down by up to 0.6 in the five where those were compared, while another choice of orbitals often changes a share by 10 to 60% of itself."}, "notes": ["Our DFT code projects the states on free atoms' orbitals, made orthogonal by Löwdin's method, and our own script averages over energy, so counts and shares are approximate.", "A shell's centre is the mean energy of the middle 80% of its filled states, over all its element's atoms, and its marks are the means around their 10% and 90% points. Its count includes its share of the bonds, so a formally empty shell has one too.", "What a shell has below the lowest energy that is counted, as in the 2s bands of N, O and F, is left out, so its count can be short.", "Energies are from the valence-band top, and states are counted down to −12 eV. A shell may have gaps between its marks, so its centre is a mean and needn't be a level. Weight in a distant band can pull a mark far out, and the centre too.", "The U lowers the filled states of the shell that it acts on and raises the empty ones, so these figures depend on its size.", "The shares of the highest filled and the lowest empty state are means over any states that are degenerate with them. Those within 0.3 eV can differ, since a flatter band nearby can outweigh that state.", "The rest of the states lies in shells that aren't named, such as most elements' outer s, or in no orbital, as between the atoms. Most metals' empty p shells aren't projected on, so their neighbours' counts and shares take in part of that weight.", "The remaining notes are on the crystal's structure and ground state.", "r²SCAN+U can choose the wrong magnetic order, or give one to a crystal that really has none."], "caution": "The crystal's structure or ground state is in some doubt; see the notes after the results.", "values": {"filled_shells": {"Ag 4d": {"electrons_per_atom": 9.3, "centre_eV": -2.19, "lower_mark_eV": -4.8, "upper_mark_eV": -0.5}, "Mn 3d": {"electrons_per_atom": 4.6, "centre_eV": -4.29, "lower_mark_eV": -5.9, "upper_mark_eV": -1.2}, "F 2p": {"electrons_per_atom": 5.6, "centre_eV": -3.08, "lower_mark_eV": -5.4, "upper_mark_eV": -1.2}}, "shares_within_0.3_eV_of_the_valence_band_top_percent": {"Ag 4d": 53, "F 2p": 39, "Mn 3d": 5, "the rest": 2}, "shares_within_0.3_eV_of_the_conduction_band_bottom_percent": {"Ag 4d": 56, "F 2p": 32, "Mn 3d": 9, "the rest": 3}, "shares_of_the_highest_filled_state_percent": {"Ag 4d": 59, "F 2p": 39, "the rest": 2}, "shares_of_the_lowest_empty_state_percent": {"Ag 4d": 50, "F 2p": 30, "Mn 3d": 17, "the rest": 3}, "other_spins_edge_below_the_valence_band_top_eV": 0.34, "other_spins_edge_above_the_conduction_band_bottom_eV": 2.69, "top_and_bottom_have_opposite_spins": false}, "structure": {"cell": {"a": 4.91, "b": 5.148, "c": 5.296, "alpha": 65.93, "beta": 89.32, "gamma": 59.11}, "sites": [["Ag", "1a", 0, 0, 0], ["Mn", "1f", 0.5, 0, 0.5], ["F", "2i", 0.1194, 0.1549, 0.2704], ["F", "2i", 0.2668, 0.1631, 0.7313], ["F", "2i", 0.4484, 0.4024, 0.2884]], "relaxed_in": "r²SCAN+U (U = 1.7 eV on Mn)", "starting_structure": "a calculated one, made by putting other elements into a structure from the Materials Project or the Crystallography Open Database and relaxing it with the learned potential PET-OMat"}, "ground_state": {"method": "r²SCAN+U", "program": "our DFT code", "energy_above_hull_meV_per_atom": 0, "magnetic_order": "ferrimagnetic"}, "notes_on_the_results": {"notes": ["The remaining notes are on the crystal's structure and ground state.", "The crystal has moments on Ag, which has no U, and in our tests on such compounds the gap in r²SCAN+U was typically a third of HSE06's."]}, "run_times": {"this_property": ["Our DFT code, r²SCAN+U single point with density of states (8 atoms, 336 k-points, 2,184-point k-mesh for the density of states, spin-polarised): 66 s on 16 vCPUs (AMD EPYC)."]}}